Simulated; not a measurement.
{"formula": "Sc2Si2O7", "space_group": "Fd-3m", "property": "point defect", "of": {"defect": "Ni on Sc's site"}, "method": {"name": "HSE06 supercell at one k-point, with the atoms held where r²SCAN left them after a search in PBEsol, and corrected for its size", "program": "VASP 6.6.1, with our DFT code for the band gap and the permittivities, and pydefect 0.10.1 for the correction", "known_error": "Twelve levels of V to Ni in five semiconductors, none an oxide or halide, lay 0.2 eV too near the valence band on average and up to 0.75."}, "notes": ["VASP then ran HSE06 on five of the defect's structures and on the perfect cell, with the atoms held. Those are the states that were stable in r²SCAN or might become so, with any other spin that lay lowest in PBEsol but that neither of the two could hold, and the hybrid hasn't tested any other charge. The valence-band top is the perfect cell's highest level, moved by r²SCAN's step from its k-point to the true top, and the gap of 5.7 eV is HSE06's by our DFT code.", "Only the nearest neighbours are listed, so longer bonds may be left out.", "The remaining notes are on the crystal's structure and ground state.", "The measured crystal that matches it was made under high pressure, and may be only metastable at normal pressure.", "A real form can lie above another if it is made at high pressure or temperature. DFT can also misrank two forms, as r²SCAN puts rutile above anatase, and hcp Co above bcc.", "The gap in r²SCAN is typically 20 to 30% too narrow, by our tests."], "caution": "Some of these results are doubtful; see the notes after them.", "values": {"host_band_gap_eV": 5.67, "stable_charges": [0, -1, -2], "transition_levels": [{"charges": "0/-1", "above_valence_band_eV": 0.76, "below_conduction_band_eV": 4.92}, {"charges": "-1/-2", "above_valence_band_eV": 4.86, "below_conduction_band_eV": 0.81}]}, "structure": {"origin_choice": 2, "cell": {"a": 9.286}, "sites": [["Sc", "16c", 0, 0, 0], ["Si", "16d", 0.5, 0.5, 0.5], ["O", "8a", 0.125, 0.125, 0.125], ["O", "48f", 0.4261, 0.125, 0.125]], "relaxed_in": "r²SCAN", "starting_structure": "a measured one from the Crystallography Open Database"}, "ground_state": {"method": "r²SCAN", "program": "our DFT code", "energy_above_hull_meV_per_atom": 68, "magnetic_order": "none"}, "notes_on_the_results": {"notes": ["Charges from +1 to −3 were calculated, in a supercell of 88 atoms whose images lie 9.3 Å apart. There, at one mean-value k-point, away from Γ, VASP relaxed 31 defect structures with PBEsol, and then, with r²SCAN, the best at each charge that the defect held. A relaxation stops, often at its first step in the second functional, once it is predicted to gain under 4 meV more in the first or 8 meV in the second, and that gain is counted. One that runs out of steps may have up to 50 meV left. The size correction (after Kumagai and Oba) uses a static permittivity of 23.", "As the Fermi level rises through the gap, the defect's charge goes from 0 to −1, then −2. (0/−1) lies 0.76 eV above the valence-band top and 4.92 eV below the conduction-band bottom. (−1/−2) lies 4.86 eV above the valence-band top and 0.81 eV below the conduction-band bottom. No positive state was found to be stable in the gap.", "Counting from the valence-band top, the study from r²SCAN's energies, in the same gap, has (+1/0) at 0.31 eV; (0/−1) at 1.36 eV; (−1/−2) at 4.64 eV.", "At a charge of −1, with two unpaired electrons and 88% of the atoms' spin on one Ni, it has 6 O at 1.95 to 2.47 Å, where Sc had 8 O at 2.01 to 2.32 Å (of which 2 O are now 2.75 Å away), and lies 0.4 Å off the site. At a charge of −2, with one unpaired electron and 87% of the atoms' spin on one Ni, it has 5 O at 1.93 to 2.32 Å, where Sc had 8 O at 2.01 to 2.32 Å (of which 3 O are now 2.89 to 3.10 Å away), and lies 0.7 Å off the site. At a charge of 0, with three unpaired electrons and 67% of the atoms' spin on one Ni, it has 6 O at 1.92 to 2.46 Å, where Sc had 8 O at 2.01 to 2.32 Å (of which 2 O are now 2.54 to 2.69 Å away), and lies 0.3 Å off the site.", "At a charge of +1 at least one starting structure didn't settle, or rearranged the whole cell, and is left out. Where Ni has a partly filled d or f shell, its levels are less sure, since its structures and spins come from semilocal functionals, and a hybrid too can misplace such a shell. Not every starting structure settled in the search for a distortion that traps a hole at a charge of −3, so a lower state at a charge of −2 may have been missed.", "In r²SCAN another spin lay about as low at a charge of +1 and 0. The hybrid may not have been run with that spin, so such a charge may be more stable than it seems here.", "HSE06 often makes so wide a gap too narrow, by a few tenths of an eV or, in the widest, by over 2 eV, so levels may lie further from one edge or both than is given, and one just inside the true gap may be missed.", "The remaining notes are on the crystal's structure and ground state.", "The crystal lies 68 meV per atom above another structure of this formula, a measured one (COD 1528085) in space group C2/m."]}, "run_times": {"this_property": ["Our DFT code, r²SCAN single point (22 atoms, 4×4×4 k-mesh): 7 s on 4 vCPUs (AMD EPYC).", "Our DFT code, HSE06 single point with band energies (22 atoms, 3×3×3 k-mesh, bands at 3 k-points): 28 s on 16 vCPUs (AMD EPYC).", "Our DFT code, r²SCAN single point with band energies (22 atoms, 5×5×5 k-mesh, bands at 4 k-points): 4 s on 4 vCPUs (Intel Xeon 6975P-C).", "Our DFT code, r²SCAN DFPT Γ-point phonons, permittivity and Born charges with their ground state (22 atoms, 4×4×4 k-mesh, further k-points of its own for the field's response): 33 s on 16 vCPUs (AMD EPYC).", "pydefect, finite-size charge corrections, 43 runs: 2 to 6 s each on 4 vCPUs, summing to 1.8 min.", "Its runs, timed or not, include those on the perfect crystal, and the semilocal search for the defect's structures."]}}